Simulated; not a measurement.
{"formula": "Sc2Se3", "space_group": "R-3", "property": "spin–orbit splittings at the band edges", "method": {"name": "r²SCAN with spin–orbit coupling", "program": "dft", "known_error": "In our tests on 11 semiconductors with no atom heavier than tellurium, r²SCAN's split-off energies were typically 5% under the measured ones (in Carrier and Wei, arXiv:cond-mat/0403409), while its gaps are usually too narrow, and its spin splittings have had only one test against measurement (Sakano et al., arXiv:1205.3005)."}, "notes": ["The bands, and so the gap, were made self-consistent with spin–orbit coupling, with no atom moved.", "The crystal has an inversion, which with time reversal keeps every level twofold, so no band's spins are split.", "Coordinates of k are in the reciprocal axes of the conventional cell.", "The remaining notes are on the crystal's structure and ground state.", "The gap in r²SCAN is typically 20 to 30% too narrow, by our tests."], "caution": "The crystal's structure or ground state is in some doubt; see the notes after the results.", "values": {"r²SCAN_gap_without_the_coupling_eV": 1.31, "r²SCAN_gap_with_the_coupling_eV": 1.17, "valence_top_at": "Γ", "conduction_bottom_at": "near k = (0.31, 0.32, 0.37)", "valence_split_off_energy_eV": 0.43, "valence_spin_splitting_meV": 0, "valence_spin_splitting_coefficient_α_eV_Å": 0, "conduction_spin_splitting_meV": 0, "conduction_spin_splitting_coefficient_α_eV_Å": 0}, "measured": ["Measured on Sc2Se3 (Fddd): band gap 2.13 eV."], "structure": {"cell": {"a": 6.688, "c": 19.092}, "sites": [["Sc", "3a", 0, 0, 0], ["Sc", "3b", 0, 0, 0.5], ["Sc", "6c", 0, 0, 0.1778], ["Se", "18f", 0.0086, 0.3516, 0.7531]], "relaxed_in": "r²SCAN", "starting_structure": "a calculated one from the Open Quantum Materials Database"}, "ground_state": {"method": "r²SCAN", "program": "dft", "energy_above_hull_meV_per_atom": 18, "magnetic_order": "none"}, "notes_on_the_results": {"notes": ["Without the coupling, the valence edge at Γ has three levels within 125 meV. With it, the second pair of levels there lies 75 meV lower than the first, and the third 479 meV lower. That fits one threefold level which the crystal field has split, with a split-off energy of 429 meV, though the levels' orbitals weren't examined.", "Without the coupling, the conduction edge isn't a threefold level that lies clear of the other bands, so it gets no split-off energy.", "The remaining notes are on the crystal's structure and ground state.", "The crystal lies 18 meV per atom above another structure of this formula, one from the Materials Project in space group Fddd."]}, "run_times": {"this_property": ["r²SCAN+SOC single point with band energies (10 atoms, 50 k-points, with a search for the band edges over many further k-points): 12 s on 16 vCPUs (AMD EPYC)."]}}